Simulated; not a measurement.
{"material": "amorphous SiO₂/largely crystalline HfO₂ with an oxide layer of 75% Ge and 25% In", "family": "dipole layers between amorphous silica and largely crystalline hafnia", "design": {"dopant": "In", "codopant": "Ge", "share": 75}, "added_cations_1e14_per_cm2": {"Ge": 5.44, "In": 1.81}, "method": "Learned potentials made this structure. NEP89 quenched the two films, and PET-MAD relaxed them, and then, with every mass set to 25 u, melted the middle of the stack at 5000 K, held it at 3200 K for 4.5 ps, cooled it to 1400 K in 9 ps and then to 100 K, and relaxed it. r²SCAN at 500 eV (PAW, Γ point, dipole correction) then relaxed it for up to 12 steps, towards 0.12 eV/Å. Atoms tagged 0 stayed where the potentials put them, and those tagged 2 moved as one body. The undoped stacks' and crystalline oxides' values were calculated beforehand in the DFT code, with the same PAW files. A threshold shift is the vacuum step of a blank, which is the same stack with a layer of HfO₂, less this stack's.", "check_against_measurements": "This method missed its check: for six elements, differences between mean shifts were 0.32 V off, where 0.25 was allowed and predicting no change gives 0.44. That supports a large change's direction, and not its size. The other quantities are unchecked. No measured shift was compared for Ge. No measured shift was compared for In.", "limits": "There is no silicon channel, gate metal or fixed charge, and the layer was put at the interface by hand. The potentials have no explicit long-range electrostatics. PET-MAD's energies favour large dipoles more than r²SCAN's do, so it probably exaggerates differences between layers. The slab's free faces can set its gap. The melt's height is fixed by an assumed volume for each oxide, which the added thickness mostly repeats.", "note": "This is one small glass. Its step scatters from glass to glass by 0.6 to 1.2 V, depending on the layer, so only the mean of many is a prediction. A state's shares are as the DFT code divides it among the atoms, and another division would give other shares.", "zero_of_the_shifts": "The blank only adds HfO₂ to HfO₂, which should shift nothing, yet its vacuum step lies 0.26 ± 0.05 V from that of the stack with no layer, for an unknown cause. So the zero of these shifts is unsure by about that much, and those from the blank were mostly more negative than the measured ones. This layer's mean shift is negative from the blank and positive from the stack with no layer, so the calculation doesn't show which way it moves a threshold.", "threshold_shift_of_all_cells_V": {"mean": -0.107, "standard_error": 0.071, "cells": 124, "mean_from_the_stack_with_no_layer": 0.168}, "r2SCAN": {"vacuum_step_hafnia_less_silica_eV": -0.846, "slab_gap_eV": 3.113, "highest_filled_state_shares": {"O": 0.95, "Si": 0.0, "Hf": 0.05, "Ge": 0.0, "In": 0.0}, "lowest_empty_state_shares": {"O": 0.55, "Si": 0.01, "Hf": 0.09, "Ge": 0.11, "In": 0.24}, "threshold_shift_V": -0.209, "largest_force_left_eV_per_angstrom": 0.048, "dopants": {"Ge": {"effective_coordination_number": 4.17, "oxygen_bond_angstrom": 1.784, "share_of_its_oxygens_on_Si": 0.09, "share_of_its_oxygens_on_Hf": 0.78}, "In": {"effective_coordination_number": 4.73, "oxygen_bond_angstrom": 2.15, "share_of_its_oxygens_on_Si": 0.1, "share_of_its_oxygens_on_Hf": 0.8}}, "Si_O_Si_bridges": 43, "oxygens_on_one_Si": 9, "O_O_bonds": 0}, "structure_from_the_learned_potentials": {"cell_angstrom": [10.5, 10.5, 29.0], "elements": "O Si O O O Si Si Si Si O O Si O O Si O O Si O O O Si O O O O O Si Si Si O O O O O Si O Si O Si O O O Si Si O O O Si Si O O Si O Si O O O O O O Si O O Si O O O O O O Si Hf O O Hf O Hf O Hf O O Hf O Hf O O O O O Hf Hf Hf O O Hf O O O Hf O Hf O Hf O O O O Hf Hf Hf Hf O Hf O O O Hf O O O O O Hf O Hf O O O O Hf O O O O Hf O O O O O Hf O O O O O O O Ge In Ge O O Ge O O O O O Ge Ge O O O In Ge", "tags": "00010110100001111010110111100011010001011100000110011110100001100101011122221121112222111111222122112222111122111222211221212211111221112122221111111111111111111111111", "positions_angstrom": [[9.705, 2.914, 5.266], [5.353, 4.503, 6.677], [2.316, 9.972, 5.791], [6.111, 4.037, 10.68], [0.91, 6.389, 7.606], [0.956, 7.41, 11.46], [4.835, 0.953, 12.019], [0.956, 6.766, 6.007], [2.955, 9.5, 11.526], [6.154, 0.969, 7.872], [7.594, 1.298, 5.704], [10.492, 2.656, 8.416], [0.578, 3.699, 7.321], [5.903, 9.146, 8.931], [5.236, 3.983, 12.039], [1.367, 7.351, 9.891], [2.495, 10.038, 10.037], [9.18, 1.547, 6.042], [5.99, 0.115, 12.84], [6.654, 5.392, 6.297], [1.382, 3.416, 11.58], [0.366, 0.366, 14.7], [1.204, 1.643, 8.794], [9.3, 10.367, 15.043], [9.887, 7.601, 11.838], [4.984, 2.46, 12.494], [9.663, 4.623, 12.273], [7.882, 5.614, 7.303], [3.874, 9.891, 6.327], [2.011, 6.292, 8.792], [1.718, 8.664, 12.139], [6.208, 6.519, 9.716], [5.508, 2.968, 6.16], [1.526, 5.997, 12.062], [10.183, 0.298, 5.693], [0.75, 9.684, 6.256], [4.953, 0.424, 5.624], [6.921, 7.914, 9.105], [9.308, 1.839, 7.641], [2.274, 4.744, 11.302], [0.01, 10.441, 10.395], [3.787, 4.659, 11.829], [0.666, 5.363, 5.184], [6.073, 1.426, 6.306], [3.725, 6.947, 6.49], [9.153, 5.271, 6.458], [5.13, 4.514, 8.298], [2.279, 4.967, 9.677], [10.254, 3.409, 11.35], [10.303, 4.247, 5.999], [4.221, 5.457, 6.032], [10.028, 3.491, 9.734], [1.16, 0.048, 9.234], [8.711, 10.007, 12.21], [6.302, 4.936, 9.359], [3.804, 10.355, 7.891], [9.507, 2.019, 11.729], [2.442, 7.147, 5.554], [4.506, 8.368, 6.252], [0.769, 9.697, 7.889], [0.193, 8.203, 5.79], [8.474, 8.426, 11.662], [7.274, 7.856, 12.554], [7.91, 7.113, 7.953], [4.909, 0.551, 8.841], [1.379, 9.692, 15.137], [7.689, 4.542, 8.524], [4.919, 1.035, 10.341], [3.37, 6.848, 8.086], [0.478, 0.476, 13.076], [8.109, 8.414, 10.117], [9.977, 0.478, 11.823], [0.846, 6.522, 23.377], [0.837, 2.52, 21.809], [0.846, 5.045, 21.994], [4.344, 1.268, 23.39], [6.337, 4.767, 15.949], [3.034, 9.817, 16.174], [2.595, 5.372, 23.81], [0.504, 1.784, 19.679], [6.09, 4.641, 13.223], [7.097, 8.965, 15.001], [6.093, 3.932, 22.283], [6.096, 0.12, 23.816], [0.842, 1.265, 23.389], [7.842, 10.299, 21.995], [7.792, 2.551, 14.072], [2.693, 3.792, 20.159], [4.585, 3.42, 18.081], [9.747, 3.816, 20.111], [7.415, 0.625, 14.33], [5.103, 1.678, 17.283], [7.844, 6.521, 23.38], [4.34, 7.769, 21.802], [0.844, 10.3, 21.988], [1.702, 3.28, 16.192], [2.592, 2.562, 23.764], [7.839, 2.522, 21.804], [7.62, 9.294, 17.494], [7.758, 10.279, 19.236], [6.096, 7.811, 23.757], [7.843, 1.27, 23.388], [4.345, 10.296, 22.001], [2.594, 3.93, 22.288], [5.957, 3.557, 20.242], [2.592, 9.086, 20.313], [4.026, 1.258, 19.334], [3.369, 4.288, 15.755], [6.093, 9.183, 22.285], [9.593, 9.186, 22.274], [5.509, 8.373, 13.306], [4.376, 5.996, 15.757], [0.69, 1.701, 15.488], [4.344, 6.516, 23.385], [2.587, 7.814, 23.755], [9.586, 2.566, 23.766], [7.839, 7.771, 21.795], [1.035, 8.35, 19.191], [5.566, 7.248, 16.922], [9.595, 5.376, 23.808], [4.343, 5.045, 21.994], [6.728, 1.472, 18.67], [9.594, 7.817, 23.745], [4.172, 9.786, 19.416], [4.34, 2.518, 21.804], [2.592, 9.182, 22.28], [7.173, 5.511, 19.041], [6.116, 9.39, 20.073], [9.265, 8.984, 19.936], [5.082, 10.029, 17.52], [1.055, 5.057, 19.162], [9.595, 0.122, 23.805], [6.094, 5.37, 23.808], [3.361, 0.372, 12.345], [2.725, 7.175, 15.915], [7.847, 3.123, 19.434], [2.589, 0.12, 23.808], [10.266, 6.543, 19.506], [7.843, 5.049, 21.992], [0.846, 7.771, 21.791], [6.091, 2.562, 23.759], [9.592, 3.934, 22.289], [8.188, 3.688, 17.553], [2.806, 9.094, 17.969], [6.297, 1.196, 15.755], [0.835, 0.024, 19.068], [4.302, 8.622, 11.718], [0.944, 5.188, 17.071], [3.28, 1.31, 16.423], [10.126, 5.182, 13.929], [8.326, 7.025, 19.786], [6.031, 8.879, 16.482], [2.169, 6.63, 19.046], [4.828, 6.712, 14.034], [7.523, 5.296, 17.286], [8.518, 5.245, 14.625], [4.656, 9.213, 15.126], [0.813, 4.165, 14.593], [0.042, 6.808, 14.738], [8.489, 6.69, 17.034], [7.2, 4.14, 14.449], [1.079, 6.745, 16.229], [9.048, 1.377, 19.547], [1.11, 2.979, 18.193], [0.326, 8.073, 17.148], [9.026, 8.396, 15.992], [4.292, 3.019, 19.799]]}, "structure_after_r2SCAN": {"cell_angstrom": [10.5, 10.5, 29.0], "elements": "O Si O O O Si Si Si Si O O Si O O Si O O Si O O O Si O O O O O Si Si Si O O O O O Si O Si O Si O O O Si Si O O O Si Si O O Si O Si O O O O O O Si O O Si O O O O O O Si Hf O O Hf O Hf O Hf O O Hf O Hf O O O O O Hf Hf Hf O O Hf O O O Hf O Hf O Hf O O O O Hf Hf Hf Hf O Hf O O O Hf O O O O O Hf O Hf O O O O Hf O O O O Hf O O O O O Hf O O O O O O O Ge In Ge O O Ge O O O O O Ge Ge O O O In Ge", "tags": "00010110100001111010110111100011010001011100000110011110100001100101011122221121112222111111222122112222111122111222211221212211111221112122221111111111111111111111111", "positions_angstrom": [[9.705, 2.914, 5.266], [5.353, 4.503, 6.677], [2.316, 9.972, 5.791], [6.071, 3.962, 10.626], [0.91, 6.389, 7.606], [0.937, 7.357, 11.449], [4.772, 0.877, 11.993], [0.956, 6.766, 6.007], [2.897, 9.445, 11.483], [6.154, 0.969, 7.872], [7.594, 1.298, 5.704], [10.492, 2.656, 8.416], [0.578, 3.699, 7.321], [5.888, 9.143, 8.924], [5.193, 3.882, 11.976], [1.377, 7.342, 9.889], [2.429, 10.025, 10.026], [9.18, 1.547, 6.042], [5.919, -0.03, 12.715], [6.654, 5.392, 6.297], [1.308, 3.362, 11.528], [0.213, 0.2, 14.602], [1.204, 1.643, 8.794], [9.167, 10.164, 14.927], [9.866, 7.564, 11.779], [4.951, 2.374, 12.493], [9.556, 4.583, 12.186], [7.882, 5.614, 7.303], [3.874, 9.891, 6.327], [2.011, 6.292, 8.792], [1.69, 8.606, 12.142], [6.21, 6.507, 9.714], [5.508, 2.968, 6.16], [1.494, 5.933, 12.028], [10.183, 0.298, 5.693], [0.75, 9.684, 6.256], [4.953, 0.424, 5.624], [6.908, 7.909, 9.084], [9.308, 1.839, 7.641], [2.222, 4.677, 11.262], [-0.074, 10.416, 10.328], [3.735, 4.536, 11.772], [0.666, 5.363, 5.184], [6.073, 1.426, 6.306], [3.725, 6.947, 6.49], [9.153, 5.271, 6.458], [5.13, 4.514, 8.298], [2.244, 4.939, 9.642], [10.182, 3.367, 11.3], [10.303, 4.247, 5.999], [4.221, 5.457, 6.032], [9.98, 3.499, 9.694], [1.116, 0.05, 9.224], [8.619, 9.953, 12.147], [6.302, 4.922, 9.355], [3.804, 10.355, 7.891], [9.423, 1.98, 11.646], [2.442, 7.147, 5.554], [4.506, 8.368, 6.252], [0.769, 9.697, 7.889], [0.193, 8.203, 5.79], [8.449, 8.363, 11.597], [7.249, 7.721, 12.428], [7.91, 7.113, 7.953], [4.909, 0.551, 8.841], [1.205, 9.502, 14.99], [7.689, 4.542, 8.524], [4.847, 1.03, 10.328], [3.37, 6.848, 8.086], [0.375, 0.4, 12.992], [8.116, 8.43, 10.051], [9.875, 0.437, 11.748], [0.602, 6.269, 23.118], [0.593, 2.267, 21.55], [0.601, 4.792, 21.734], [4.099, 1.015, 23.13], [6.174, 4.552, 15.791], [2.892, 9.554, 15.956], [2.351, 5.118, 23.55], [0.294, 1.554, 19.421], [6.098, 4.552, 13.113], [6.967, 8.751, 14.812], [5.849, 3.678, 22.024], [5.851, -0.134, 23.556], [0.598, 1.012, 23.13], [7.597, 10.045, 21.736], [7.699, 2.347, 13.924], [2.461, 3.551, 19.918], [4.307, 3.172, 17.834], [9.52, 3.578, 19.868], [7.325, 0.432, 14.193], [4.892, 1.445, 17.057], [7.6, 6.268, 23.12], [4.096, 7.516, 21.542], [0.599, 10.047, 21.728], [1.61, 3.072, 16.006], [2.348, 2.308, 23.504], [7.595, 2.268, 21.544], [7.431, 9.102, 17.296], [7.549, 10.067, 19.048], [5.852, 7.558, 23.498], [7.599, 1.016, 23.128], [4.1, 10.043, 21.741], [2.349, 3.676, 22.028], [5.714, 3.299, 19.985], [2.345, 8.879, 20.067], [3.81, 1.003, 19.096], [3.266, 4.102, 15.498], [5.849, 8.93, 22.026], [9.348, 8.932, 22.014], [5.44, 8.197, 13.136], [4.239, 5.808, 15.509], [0.487, 1.538, 15.395], [4.1, 6.263, 23.125], [2.343, 7.561, 23.495], [9.342, 2.312, 23.506], [7.595, 7.518, 21.535], [0.784, 8.118, 18.999], [5.386, 7.056, 16.698], [9.35, 5.123, 23.548], [4.099, 4.792, 21.735], [6.519, 1.242, 18.444], [9.35, 7.563, 23.485], [3.948, 9.529, 19.188], [4.096, 2.264, 21.545], [2.348, 8.929, 22.02], [6.973, 5.203, 18.827], [5.898, 9.14, 19.832], [9.061, 8.747, 19.708], [4.875, 9.809, 17.292], [0.822, 4.831, 18.953], [9.351, -0.132, 23.546], [5.85, 5.116, 23.548], [3.304, 0.295, 12.334], [2.589, 7.013, 15.685], [7.625, 2.886, 19.196], [2.345, -0.134, 23.549], [10.015, 6.301, 19.279], [7.599, 4.795, 21.733], [0.602, 7.517, 21.531], [5.846, 2.309, 23.499], [9.348, 3.68, 22.029], [8.05, 3.432, 17.31], [2.611, 8.863, 17.745], [6.134, 0.982, 15.563], [0.608, -0.198, 18.807], [4.233, 8.551, 11.572], [0.809, 4.991, 16.85], [3.1, 1.07, 16.158], [10.015, 5.002, 13.86], [8.071, 6.805, 19.496], [5.87, 8.685, 16.278], [1.931, 6.413, 18.848], [4.693, 6.542, 13.789], [7.383, 5.044, 17.091], [8.458, 4.95, 14.659], [4.533, 9.016, 14.889], [0.748, 3.965, 14.387], [-0.108, 6.637, 14.589], [8.252, 6.526, 16.951], [7.11, 3.914, 14.353], [0.961, 6.563, 16.058], [8.836, 1.148, 19.329], [0.925, 2.78, 17.964], [0.149, 7.851, 16.966], [8.859, 8.177, 15.836], [4.05, 2.766, 19.555]]}, "run_times": ["melt and quench of 2 cells with the learned potential PET-MAD, 64 runs (167 atoms): 2,345 to 8,513 s each on 4 vCPUs (AMD EPYC, Intel Xeon).", "r²SCAN relaxation, 126 runs (167 atoms): 116 to 744 s each on 16 vCPUs (AMD EPYC, Intel Xeon).", "HSE06 single point, 4 runs (167 atoms): 436 to 985 s each on 16 vCPUs (AMD EPYC, Intel Xeon).", "r²SCAN relaxation (167 atoms): 988 s on 16 vCPUs (Intel Xeon)."]}